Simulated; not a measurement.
{"case": "S in place of Si at the interface of NiSi(100) on Si(111)", "method": "The results below are calculated by density functional theory, and not measured. Each follows the name of its functional. The learned potential PET-MAD relaxed 255 starting structures. From its lowest, undistorted sites and displacements of the best, r²SCAN in our DFT code (PAW, 500 eV, Gaussian smearing of 0.1 eV) relaxed 31 to 0.02 eV/Å on a shifted 3×2 k-mesh, and gave the listed sites' values on 6×4. The slab has a dipole correction. Its two ends are held, at the distance that PET-MAD's relaxation or else the clean cell gave, unless r²SCAN's stress across it was over 0.3 GPa and so reset that. HSE06, also in our DFT code, ran on the whole cell at r²SCAN's structures. Its value is its difference from r²SCAN on 3×2, added to r²SCAN's. Taking that on 2×1 instead moves the energies and shifts that are given by up to 0.07 eV. For 5 of HSE06's sites our DFT code warned that a state with a gap or unpaired electrons might lie lower, which wasn't pursued. Band edges are the bulk crystal's in the same functional, placed in the cell by the potential at its atoms. For the lower density, only each region's lowest site, and any undistorted rival of a distorted one, were relaxed again by r²SCAN in a wider cell, with spin where they had it and values on 3×3. The meshes leave a change of under about 0.03 eV between the densities unresolved. A site has spin only where a moment is given. Nothing has spin–orbit coupling.", "check_against_measurements": "This method failed its check against measurements: r²SCAN missed 14 segregation and partition energies at silicides and germanides by 0.46 eV (root mean square), against 0.28 eV for guessing zero, though nearly all of those rest on one study each and about half weren't at equilibrium. Its shifts at the lowest site missed 22 measured changes in the effective barrier, mostly at unknown densities of dopant, by 0.26 eV, against 0.29 eV for guessing no change, and had the right sign for only 11 of the 15 that were 0.1 eV or more. No measurement tested the segregation energy from the semiconductor's interior, which site is lowest, the barriers themselves, or any value in HSE06 or at the lower density.", "numerical_checks": "In 24 cases at contacts, r²SCAN single points in VASP came within 0.08 eV of our DFT code's for one segregation energy each and any shift, and a finer k-mesh moved those by up to 0.04 eV. A longer search found no lower site for that energy but for a form of Se in Si that only a dense sheet can take. A slab thinner by a fifth moved four dopants' energies at one contact by up to 0.07 eV from the semiconductor's interior and 0.13 eV from the metal's.", "limits": "This is one ordered interface at 0 K, with one dopant atom in each cell. It has no steps, dislocations, vacancies, clusters or second phases, which can dominate a real sample, and nothing tests whether so much of the dopant would dissolve.", "interface": "Calculated figures here are r²SCAN's, unless another method is named. NiSi (MnP type, space group Pnma, with a = 5.11, b = 3.35 and c = 5.57 Å before straining) is laid with its (100) face on Si(111), and its [0 0 1] direction along the semiconductor's [1 −1 0]. The semiconductor has r²SCAN's own lattice, and the contact is strained to fit it, by +3.7% along that direction and −0.4% across it. That leaves it under a mean tension of 3.4 GPa, which a relaxed film lacks. That stress lowers a dopant's energy inside the contact by about 0.11 eV for each 5 Å³ that it adds, and does the opposite for one that shrinks the crystal. This orientation was picked because it fits a small cell, and needn't be the one in which a real film grows. The Si ends in a plane of 4 Si (a whole one has 6). The next plane has 6 Ni, and the one over it 4 Si. The bonds from the semiconductor to the contact, up to 1.2 times the sum of the covalent radii, are 22 Si–Ni of 2.15 to 2.81 Å and 8 Si–Si of 2.48 to 2.66 Å. The slab has 29 Å of the semiconductor under 15 Å of the contact. The contact's far face is held on the strained crystal's sites, and is bare. Hydrogen closes every bond of the semiconductor's far face. The learned potential PET-MAD searched over where each crystal ends and how the two lie, with single atoms of Ni and Si added or removed, and r²SCAN relaxed 10 of its lowest structures. The lowest of those was taken. Short anneals with that potential then found no lower arrangement of the same atoms. The search may have missed a lower structure, and kept only abrupt ones, so any mixing or further reaction of the two crystals is left out. The structure wasn't compared with a measured one.", "definitions": "The segregation energy is that of the cell with S on the lowest site found at the interface, less that with it on the lowest found in one side's interior, both in place of Si. It is negative where the dopant prefers the interface, which reaches from about 3.6 Å under the boundary to 3.5 Å over it. The boundary is the height at which Si, below, meets NiSi. The energies in sites count from that lowest site at the interface. Every cell is neutral and has one dopant, so in an interior too the dopants form a sheet. Its carriers can pass to the other side, 1 to 2 nm away, so that reference isn't a bulk crystal's at a set Fermi level. The shift is the doped cell's barrier for electrons less the clean cell's, from the electrostatic potential at the deep atoms of each side, so that it includes any band bending in the first 1 to 2 nm. The barrier for holes changes by as much the other way. A barrier lies between the Fermi level and a band edge of bulk Si, and is negative where the Fermi level is in that band. S was also tried in place of Ni or as an interstitial, with DFT only where the potential put that near the lowest. Sites that replace different atoms are compared at the chemical potentials that the crystals Si and NiSi set.", "warnings": ["In r²SCAN the fit leaves NiSi under a mean tension of 3.4 GPa, which can move a misfitting dopant's energy there by tenths of an eV from a relaxed film's.", "Some of these results are doubtful; see the notes after them."], "dopant_density_in_1e14_per_cm2": 1.3, "segregation_energy_eV": {"from the interior of Si": {"r2SCAN": -1.61, "HSE06": -1.8}, "from the interior of NiSi": {"r2SCAN": -0.97, "HSE06": -1.09}}, "electron_barrier_shift_eV": {"r2SCAN": -0.02, "HSE06": -0.07}, "lowest_site_at_the_interface": {"relaxed_in": "r2SCAN", "place": "the first atomic layer of Si", "sort": "in place of Si", "height_over_the_boundary_A": -0.8, "neighbours": "2 Ni at 2.21 to 2.27 Å and 2 Si at 2.32 to 2.38 Å", "replaces_atom": 113}, "partition_energy_eV": {"inside NiSi less inside Si": {"r2SCAN": -0.65, "HSE06": -0.71}}, "barriers_eV": {"r2SCAN": {"clean": {"for electrons": 0.28, "for holes": 0.49}, "doped": {"for electrons": 0.26, "for holes": 0.51}}, "HSE06": {"clean": {"for electrons": 0.46, "for holes": 0.69}, "doped": {"for electrons": 0.39, "for holes": 0.76}}}, "at_a_lower_density_in_r2SCAN": {"dopant_density_in_1e14_per_cm2": 0.65, "segregation_energy_eV": {"from the interior of Si": -1.56, "from the interior of NiSi": -0.95}, "electron_barrier_shift_eV": -0.01, "neighbours_at_the_interface": "2 Ni at 2.22 to 2.26 Å and 2 Si at 2.33 to 2.37 Å"}, "sites": [{"relaxed_in": "r2SCAN", "place": "the interior of Si", "sort": "in place of Si", "height_over_the_boundary_A": -15.9, "neighbours": "4 Si at 2.45 to 2.47 Å", "replaces_atom": 51, "counts_as_the_interface": false, "energy_eV": {"r2SCAN": 1.61, "HSE06": 1.8}, "raises_the_upper_ends_levels_against_the_lowers_by_eV": {"r2SCAN": 0.33}}, {"relaxed_in": "r2SCAN", "place": "the sixth atomic layer of Si", "sort": "in place of Si", "height_over_the_boundary_A": -7.3, "neighbours": "4 Si at 2.40 to 2.51 Å", "replaces_atom": 56, "counts_as_the_interface": false, "energy_eV": {"r2SCAN": 1.5}, "raises_the_upper_ends_levels_against_the_lowers_by_eV": {"r2SCAN": 0.29}}, {"relaxed_in": "r2SCAN", "place": "the third atomic layer of Si", "sort": "in place of Si", "height_over_the_boundary_A": -3.7, "neighbours": "3 Si at 2.30 to 2.34 Å", "replaces_atom": 107, "moved_off_that_site_A": 0.4, "counts_as_the_interface": true, "energy_eV": {"r2SCAN": 0.61, "HSE06": 0.71}, "electron_barrier_shift_eV": {"r2SCAN": -0.25, "HSE06": -0.39}}, {"relaxed_in": "r2SCAN", "place": "the second atomic layer of Si", "sort": "in place of Si", "height_over_the_boundary_A": -1.4, "neighbours": "1 Ni at 2.19 Å and 2 Si at 2.21 to 2.25 Å", "replaces_atom": 112, "moved_off_that_site_A": 0.7, "counts_as_the_interface": true, "energy_eV": {"r2SCAN": 0.29}, "electron_barrier_shift_eV": {"r2SCAN": 0.03}}, {"relaxed_in": "r2SCAN", "place": "the second atomic layer of Si", "sort": "in place of Si", "height_over_the_boundary_A": -1.4, "neighbours": "2 Si at 2.21 to 2.23 Å and 1 Ni at 2.42 Å", "replaces_atom": 108, "moved_off_that_site_A": 0.7, "counts_as_the_interface": true, "energy_eV": {"r2SCAN": 0.18}, "electron_barrier_shift_eV": {"r2SCAN": -0.06}}, {"relaxed_in": "r2SCAN", "place": "the first atomic layer of Si", "sort": "in place of Si", "height_over_the_boundary_A": -0.8, "neighbours": "2 Ni at 2.21 to 2.27 Å and 2 Si at 2.32 to 2.38 Å", "replaces_atom": 113, "counts_as_the_interface": true, "energy_eV": {"r2SCAN": 0.0, "HSE06": 0.0}, "electron_barrier_shift_eV": {"r2SCAN": -0.02, "HSE06": -0.07}}, {"relaxed_in": "r2SCAN", "place": "the first atomic layer of Si", "sort": "in place of Si", "height_over_the_boundary_A": -0.7, "neighbours": "2 Ni at 2.25 to 2.28 Å and 1 Si at 2.29 Å", "replaces_atom": 109, "counts_as_the_interface": true, "energy_eV": {"r2SCAN": 0.01, "HSE06": -0.01}, "electron_barrier_shift_eV": {"r2SCAN": 0.05, "HSE06": 0.03}}, {"relaxed_in": "r2SCAN", "place": "the interior of NiSi", "sort": "in place of Si", "height_over_the_boundary_A": 9.1, "neighbours": "6 Ni at 2.21 to 2.40 Å", "replaces_atom": 169, "counts_as_the_interface": false, "energy_eV": {"r2SCAN": 0.97, "HSE06": 1.09}}], "change_in_an_electrons_potential_energy": {"about": "In r²SCAN, with the dopant on that lowest site: the median over the other atoms in slices of 4 Å, against the deep atoms of Si.", "height_over_the_boundary_A": [-29, -26, -23, -19, -14, -10, -6, -2, 2, 6, 10, 14], "eV": [0.0, 0.0, 0.0, 0.0, 0.0, 0.0, -0.01, -0.01, 0.01, 0.02, 0.03, 0.02]}, "structures": {"about": "Cartesian positions in Å, both relaxed in r²SCAN. The doped one has the lowest site at the interface, and began from PET-MAD's relaxed structure. Atoms count from 1.", "cell": [[0.0, 6.6678, 0.0], [-11.5489, 0.0, 0.0], [0.0, 0.0, 59.4635]], "boundary_z": 37.25, "held_atoms": [1, 2, 8, 9, 15, 16, 22, 23, 29, 30, 36, 37, 43, 44, 45, 46, 47, 48, 172, 176, 177, 178, 188, 192, 193, 194, 204, 208, 209, 210, 220, 224, 225, 226], "clean": ["Si -1.926 3.336 7.995", "Si -0.001 4.447 8.755", "Si 0.000 4.446 11.110", "Si -9.624 5.557 11.896", "Si -9.624 5.556 14.252", "Si -7.699 -0.001 15.038", "Si -7.698 -0.002 17.395", "Si -3.851 0.001 7.995", "Si -1.926 1.113 8.755", "Si -1.925 1.112 11.109", "Si 0.000 2.223 11.896", "Si 0.001 2.222 14.252", "Si -9.623 3.333 15.038", "Si -9.623 3.333 17.395", "Si -9.625 3.336 7.995", "Si -7.700 4.447 8.755", "Si -7.699 4.446 11.110", "Si -5.774 5.557 11.896", "Si -5.774 5.556 14.252", "Si -3.849 -0.001 15.038", "Si -3.848 -0.001 17.395", "Si -0.001 0.001 7.995", "Si -9.625 1.113 8.754", "Si -9.624 1.112 11.109", "Si -7.699 2.223 11.896", "Si -7.699 2.222 14.253", "Si -5.774 3.333 15.038", "Si -5.773 3.333 17.395", "Si -5.776 3.336 7.995", "Si -3.851 4.446 8.755", "Si -3.850 4.446 11.110", "Si -1.925 5.557 11.896", "Si -1.924 5.556 14.253", "Si 0.001 -0.001 15.039", "Si 0.001 -0.001 17.396", "Si -7.700 0.001 7.995", "Si -5.776 1.113 8.754", "Si -5.775 1.112 11.109", "Si -3.850 2.223 11.896", "Si -3.849 2.222 14.252", "Si -1.924 3.333 15.038", "Si -1.923 3.332 17.395", "H -1.925 3.336 6.500", "H -3.851 0.001 6.500", "H -9.625 3.336 6.500", "H -0.001 0.001 6.500", "H -5.775 3.336 6.500", "H -7.700 0.001 6.500", "Si -5.773 1.109 18.181", "Si -5.772 1.109 20.538", "Si -3.848 2.220 21.323", "Si -3.848 2.220 23.680", "Si -1.922 3.327 24.465", "Si -1.921 3.324 26.821", "Si 0.000 4.438 27.602", "Si -0.004 4.434 29.955", "Si -9.640 5.555 30.729", "Si -7.698 4.443 18.182", "Si -7.697 4.443 20.540", "Si -5.771 5.554 21.324", "Si -5.770 5.553 23.682", "Si -3.845 -0.002 24.468", "Si -3.843 -0.001 26.825", "Si -1.919 1.106 27.626", "Si -1.918 1.105 29.992", "Si -11.525 2.216 30.754", "Si -1.923 1.110 18.182", "Si -1.922 1.109 20.540", "Si 0.003 2.220 21.324", "Si 0.005 2.219 23.682", "Si -9.619 3.332 24.468", "Si -9.617 3.333 26.825", "Si -7.693 4.440 27.626", "Si -7.692 4.438 29.992", "Si -5.751 5.550 30.754", "Si -3.848 4.444 18.181", "Si -3.847 4.443 20.538", "Si -1.922 5.553 21.325", "Si -1.921 5.552 23.683", "Si 0.003 -0.003 24.470", "Si 0.004 -0.003 26.828", "Si -9.615 1.109 27.602", "Si -9.611 1.109 29.956", "Si -7.690 2.209 30.774", "Si -9.622 1.110 18.181", "Si -9.621 1.109 20.538", "Si -7.697 2.220 21.325", "Si -7.696 2.219 23.683", "Si -5.772 3.331 24.470", "Si -5.771 3.331 26.828", "Si -3.840 4.443 27.602", "Si -3.836 4.443 29.956", "Si -1.916 5.542 30.774", "Si 0.001 4.443 18.181", "Si 0.002 4.443 20.538", "Si -9.623 5.554 21.323", "Si -9.622 5.554 23.680", "Si -7.696 6.661 24.465", "Si -7.695 6.658 26.821", "Si -5.774 1.105 27.602", "Si -5.779 1.100 29.955", "Si -3.865 2.221 30.729", "Si -5.723 5.563 33.114", "Si -3.809 0.041 33.926", "Si -3.752 0.102 36.298", "Si -1.905 5.570 33.146", "Si -11.536 0.029 33.949", "Si -0.270 6.629 36.321", "Si -9.557 1.092 36.722", "Si -3.871 2.226 33.078", "Si -1.921 3.293 33.814", "Si -2.035 2.797 36.078", "Si -0.111 4.288 36.748", "Ni -4.299 2.377 37.747", "Ni -4.572 5.535 40.180", "Ni -4.883 6.060 42.744", "Ni -4.939 2.685 40.264", "Si -5.640 4.165 38.643", "Si -2.778 2.322 39.476", "Si -3.789 4.122 41.840", "Si -6.638 5.790 41.185", "Ni -4.554 2.147 42.814", "Ni -7.732 4.339 37.552", "Ni -7.701 0.414 38.001", "Ni -7.431 3.785 40.186", "Ni -7.772 4.379 42.744", "Ni -7.734 1.077 40.351", "Si -8.592 2.424 38.637", "Si -5.672 0.736 39.204", "Si -6.658 2.459 41.898", "Si -9.557 4.107 41.176", "Ni -7.460 0.475 42.821", "Si -11.497 2.229 33.114", "Si -9.583 3.375 33.926", "Si -9.526 3.436 36.298", "Si -7.679 2.236 33.146", "Si -5.762 3.363 33.949", "Si -6.045 3.295 36.321", "Si -3.783 4.426 36.722", "Si -9.645 5.560 33.078", "Si -7.696 6.626 33.814", "Si -7.810 6.131 36.078", "Si -5.885 0.954 36.748", "Ni -10.074 5.711 37.747", "Ni -10.347 2.201 40.180", "Ni -10.658 2.727 42.744", "Ni -10.714 6.019 40.264", "Si -11.414 0.832 38.643", "Si -8.553 5.656 39.475", "Si -9.564 0.789 41.840", "Si -0.864 2.457 41.185", "Ni -10.329 5.480 42.814", "Ni -1.957 1.005 37.552", "Ni -1.926 3.748 38.001", "Ni -1.656 0.451 40.186", "Ni -1.997 1.046 42.744", "Ni -1.960 4.411 40.351", "Si -2.818 5.757 38.637", "Si -11.446 4.070 39.204", "Si -0.883 5.793 41.898", "Si -3.782 0.774 41.176", "Ni -1.685 3.809 42.821", "Ni -7.444 3.816 45.297", "Ni -7.772 4.391 47.810", "Ni -7.776 1.056 45.346", "Si -8.560 2.419 43.704", "Si -5.678 0.750 44.392", "Si -6.656 2.450 46.931", "Si -9.545 4.122 46.233", "Ni -7.448 0.480 47.877", "Ni -7.434 3.799 50.319", "Ni -7.769 4.382 52.898", "Ni -7.778 1.063 50.393", "Si -8.561 2.415 48.752", "Si -5.670 0.744 49.481", "Si -6.653 2.451 52.013", "Si -9.540 4.118 51.316", "Ni -7.439 0.478 52.964", "Ni -4.559 5.482 45.276", "Ni -4.886 6.061 47.808", "Ni -4.886 2.722 45.352", "Si -5.673 4.082 43.699", "Si -2.786 2.410 44.392", "Si -3.771 4.124 46.928", "Si -6.659 5.791 46.233", "Ni -4.556 2.151 47.876", "Ni -4.547 5.467 50.323", "Ni -4.881 6.049 52.898", "Ni -4.890 2.730 50.392", "Si -5.669 4.084 48.750", "Si -2.783 2.410 49.483", "Si -3.766 4.118 52.013", "Si -6.653 5.785 51.316", "Ni -4.552 2.145 52.964", "Ni -10.333 2.148 45.276", "Ni -10.661 2.727 47.808", "Ni -10.661 6.056 45.352", "Si -11.448 0.748 43.699", "Si -8.561 5.744 44.392", "Si -9.546 0.790 46.928", "Si -0.884 2.457 46.233", "Ni -10.331 5.485 47.876", "Ni -10.322 2.133 50.323", "Ni -10.656 2.715 52.898", "Ni -10.665 6.064 50.392", "Si -11.443 0.750 48.750", "Si -8.557 5.744 49.483", "Si -9.540 0.784 52.013", "Si -0.879 2.451 51.316", "Ni -10.326 5.479 52.964", "Ni -1.670 0.482 45.297", "Ni -1.997 1.058 47.810", "Ni -2.001 4.390 45.346", "Si -2.786 5.753 43.704", "Si -11.452 4.084 44.392", "Si -0.882 5.784 46.931", "Si -3.770 0.788 46.233", "Ni -1.674 3.814 47.878", "Ni -1.659 0.465 50.319", "Ni -1.994 1.048 52.898", "Ni -2.004 4.397 50.393", "Si -2.786 5.749 48.752", "Si -11.445 4.078 49.481", "Si -0.879 5.785 52.013", "Si -3.766 0.784 51.316", "Ni -1.665 3.812 52.964"], "doped": ["Si -1.926 3.336 8.010", "Si -0.001 4.447 8.771", "Si -0.012 4.449 11.126", "Si -9.638 5.560 11.913", "Si -9.647 5.562 14.270", "Si -7.723 0.005 15.057", "Si -7.733 0.007 17.414", "Si -3.851 0.001 8.011", "Si -1.926 1.113 8.770", "Si -1.937 1.115 11.125", "Si -0.014 2.226 11.913", "Si -0.023 2.228 14.271", "Si -9.648 3.339 15.057", "Si -9.657 3.341 17.415", "Si -9.625 3.336 8.010", "Si -7.700 4.447 8.771", "Si -7.712 4.449 11.126", "Si -5.788 5.560 11.913", "Si -5.797 5.562 14.270", "Si -3.874 0.005 15.057", "Si -3.883 0.007 17.415", "Si -0.001 0.001 8.011", "Si -9.625 1.113 8.770", "Si -9.636 1.115 11.125", "Si -7.713 2.226 11.913", "Si -7.722 2.228 14.271", "Si -5.799 3.339 15.057", "Si -5.808 3.341 17.415", "Si -5.775 3.336 8.010", "Si -3.851 4.446 8.771", "Si -3.862 4.449 11.126", "Si -1.938 5.560 11.913", "Si -1.948 5.562 14.270", "Si -0.024 0.005 15.057", "Si -0.033 0.007 17.415", "Si -7.700 0.001 8.011", "Si -5.776 1.113 8.770", "Si -5.787 1.115 11.125", "Si -3.863 2.226 11.913", "Si -3.873 2.228 14.270", "Si -1.949 3.339 15.057", "Si -1.958 3.340 17.415", "H -1.925 3.336 6.515", "H -3.851 0.001 6.516", "H -9.625 3.336 6.515", "H -0.001 0.001 6.516", "H -5.775 3.336 6.516", "H -7.700 0.001 6.516", "Si -5.809 1.118 18.201", "Si -5.819 1.120 20.558", "Si -3.896 2.231 21.344", "Si -3.906 2.233 23.700", "Si -1.982 3.339 24.488", "Si -1.991 3.337 26.845", "Si -0.073 4.452 27.625", "Si -0.089 4.449 29.978", "Si -9.722 5.573 30.734", "Si -7.734 4.452 18.202", "Si -7.743 4.454 20.561", "Si -5.819 5.566 21.348", "Si -5.828 5.568 23.706", "Si -3.903 0.014 24.492", "Si -3.911 0.018 26.851", "Si -1.986 1.120 27.658", "Si -1.996 1.118 30.027", "Si -11.614 2.243 30.807", "Si -1.959 1.118 18.202", "Si -1.969 1.119 20.560", "Si -0.045 2.231 21.346", "Si -0.053 2.232 23.704", "Si -9.679 3.346 24.489", "Si -9.687 3.349 26.847", "Si -7.763 4.455 27.645", "Si -7.771 4.457 30.009", "Si -5.834 5.569 30.779", "Si -3.884 4.452 18.202", "Si -3.893 4.454 20.560", "Si -1.970 5.564 21.348", "Si -1.979 5.565 23.707", "Si -0.056 0.011 24.494", "Si -0.065 0.013 26.853", "Si -9.689 1.130 27.633", "Si -9.700 1.135 29.990", "Si -7.776 2.230 30.803", "Si -9.659 1.118 18.201", "Si -9.668 1.120 20.558", "Si -7.744 2.230 21.346", "Si -7.754 2.232 23.704", "Si -5.831 3.345 24.490", "Si -5.839 3.347 26.848", "Si -3.911 4.461 27.623", "Si -3.918 4.464 29.975", "Si -1.999 5.551 30.809", "Si -0.035 4.452 18.201", "Si -0.045 4.453 20.559", "Si -9.670 5.565 21.345", "Si -9.681 5.567 23.702", "Si -7.757 6.676 24.489", "Si -7.768 6.676 26.847", "Si -5.848 1.121 27.627", "Si -5.864 1.119 29.980", "Si -3.948 2.242 30.738", "Si -5.816 5.582 33.139", "Si -3.899 0.067 33.923", "Si -3.792 0.178 36.279", "Si -2.004 5.557 33.183", "Si -11.631 0.037 33.936", "Si -0.248 6.750 36.317", "Si -9.659 1.168 36.804", "Si -3.954 2.249 33.080", "Si -2.034 3.289 33.916", "Si -2.495 2.618 36.130", "S -0.118 4.443 36.505", "Ni -4.324 2.266 37.624", "Ni -4.559 5.537 40.176", "Ni -4.860 6.063 42.730", "Ni -4.890 2.695 40.200", "Si -5.595 4.187 38.594", "Si -2.725 2.362 39.384", "Si -3.770 4.120 41.816", "Si -6.617 5.804 41.177", "Ni -4.532 2.145 42.790", "Ni -7.740 4.341 37.582", "Ni -7.775 0.436 37.997", "Ni -7.378 3.797 40.184", "Ni -7.737 4.385 42.751", "Ni -7.753 1.071 40.351", "Si -8.626 2.454 38.679", "Si -5.705 0.731 39.180", "Si -6.624 2.457 41.869", "Si -9.501 4.099 41.212", "Ni -7.433 0.484 42.815", "Si -11.599 2.260 33.178", "Si -9.664 3.412 33.949", "Si -9.477 3.537 36.317", "Si -7.761 2.257 33.178", "Si -5.837 3.381 33.967", "Si -6.148 3.241 36.318", "Si -3.817 4.489 36.848", "Si -9.730 5.585 33.075", "Si -7.793 6.646 33.838", "Si -7.931 6.121 36.092", "Si -5.988 0.912 36.709", "Ni -10.089 5.551 37.707", "Ni -10.325 2.184 40.237", "Ni -10.642 2.717 42.762", "Ni -10.695 6.016 40.257", "Si -11.393 0.853 38.658", "Si -8.558 5.645 39.478", "Si -9.550 0.769 41.870", "Si -0.861 2.418 41.209", "Ni -10.317 5.472 42.829", "Ni -1.937 0.974 37.608", "Ni -1.701 3.767 37.896", "Ni -1.646 0.448 40.191", "Ni -2.000 1.034 42.745", "Ni -1.923 4.387 40.309", "Si -2.762 5.726 38.650", "Si -11.385 4.032 39.306", "Si -0.870 5.782 41.891", "Si -3.767 0.794 41.132", "Ni -1.679 3.798 42.808", "Ni -7.425 3.818 45.293", "Ni -7.760 4.394 47.808", "Ni -7.755 1.060 45.343", "Si -8.535 2.424 43.702", "Si -5.655 0.748 44.383", "Si -6.644 2.450 46.930", "Si -9.528 4.119 46.233", "Ni -7.436 0.480 47.880", "Ni -7.431 3.798 50.319", "Ni -7.768 4.382 52.898", "Ni -7.776 1.063 50.395", "Si -8.551 2.414 48.749", "Si -5.666 0.744 49.484", "Si -6.653 2.451 52.013", "Si -9.540 4.118 51.316", "Ni -7.439 0.478 52.964", "Ni -4.545 5.475 45.269", "Ni -4.880 6.062 47.811", "Ni -4.872 2.721 45.347", "Si -5.644 4.078 43.689", "Si -2.778 2.402 44.391", "Si -3.767 4.121 46.930", "Si -6.643 5.796 46.232", "Ni -4.549 2.147 47.880", "Ni -4.544 5.466 50.325", "Ni -4.881 6.049 52.898", "Ni -4.887 2.731 50.395", "Si -5.661 4.082 48.751", "Si -2.778 2.409 49.482", "Si -3.766 4.118 52.013", "Si -6.653 5.785 51.316", "Ni -4.552 2.145 52.964", "Ni -10.318 2.147 45.278", "Ni -10.652 2.725 47.804", "Ni -10.648 6.049 45.358", "Si -11.444 0.740 43.704", "Si -8.541 5.750 44.393", "Si -9.530 0.788 46.926", "Si -0.875 2.453 46.231", "Ni -10.324 5.483 47.872", "Ni -10.317 2.132 50.321", "Ni -10.656 2.715 52.898", "Ni -10.660 6.064 50.389", "Si -11.436 0.750 48.748", "Si -8.552 5.744 49.480", "Si -9.540 0.784 52.013", "Si -0.879 2.451 51.316", "Ni -10.326 5.479 52.964", "Ni -1.664 0.473 45.296", "Ni -1.990 1.054 47.807", "Ni -1.995 4.382 45.351", "Si -2.773 5.737 43.698", "Si -11.447 4.079 44.394", "Si -0.876 5.778 46.933", "Si -3.766 0.785 46.235", "Ni -1.668 3.810 47.877", "Ni -1.655 0.465 50.316", "Ni -1.994 1.048 52.898", "Ni -1.998 4.397 50.391", "Si -2.783 5.746 48.752", "Si -11.439 4.076 49.478", "Si -0.879 5.785 52.013", "Si -3.766 0.784 51.316", "Ni -1.665 3.812 52.964"]}, "notes_on_the_results": {"warnings": ["On some of the other sites r²SCAN's Fermi level reaches a band edge, which limits their shifts.", "In r²SCAN a site about halfway to the interior of Si differs from the like site there by −0.11 eV, so that reference depends on its depth or its neighbours."]}, "run_times": ["r²SCAN relaxation in our DFT code, 33 runs (226 to 227 atoms): 338 to 1,111 s each on 16 vCPUs (AMD EPYC, Intel Xeon).", "search of the dopant's sites with the learned potential PET-MAD (226 atoms): 852 s on 16 vCPUs (Intel Xeon).", "r²SCAN single point in our DFT code, 26 runs (2 to 226 atoms): 3 to 823 s each on 16 vCPUs (AMD EPYC).", "HSE06 single point in our DFT code, 6 runs (226 atoms): 432 to 556 s each on 32 vCPUs (AMD EPYC).", "HSE06 single point in our DFT code, 6 runs (226 atoms): 318 to 563 s each on 16 vCPUs (AMD EPYC).", "r²SCAN relaxation in our DFT code, 4 runs (452 atoms): 691 to 1,004 s each on 32 vCPUs (AMD EPYC).", "r²SCAN single point in our DFT code, 4 runs (452 atoms): 353 to 823 s each on 32 vCPUs (AMD EPYC).", "r²SCAN band edges of a bulk crystal in our DFT code, 2 runs (2 atoms): 5 s each on 16 vCPUs (AMD EPYC).", "HSE06 band edges of a bulk crystal in our DFT code (2 atoms): 7 s on 16 vCPUs (AMD EPYC)."]}